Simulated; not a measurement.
{"formula": "Mo2FeNi6", "space_group": "C2/m", "property": "relaxed structure and formation energy", "method": {"name": "r²SCAN", "program": "dft", "known_error": "On magnetic metals in our tests, it missed measured formation enthalpies by 0.08 eV per atom and volumes by 2% on average. Its competing phases and elements may have used any of our builds. Put on one zero, their energies agreed within 0.13 meV per atom in nine of ten, but about one magnetic run in fifty ended in another state."}, "notes": ["A learned potential took the relaxation's first steps, and DFT finished it. No distortion of lower symmetry was looked for, except any that an order of spins or orbitals brings, so the crystal may be unstable against one.", "The hull is built from a list of measured and predicted phases of these elements, in the same method. Most of those were relaxed by a learned potential and then loosely by DFT, which in a few left the potential's cell as it was.", "In our tests the cohesive energies of 22 transition metals missed by 0.4 eV per atom on average, and a compound carries its elements' errors in proportion.", "The states at the Fermi level are averaged over about 0.1 eV.", "A label such as Ni1 counts that element's sites, in the structure's order.", "The formation energy is relative to bcc Mo, ferromagnetic bcc Fe and ferromagnetic fcc Ni.", "Our list of phases has no other structure of this formula, so none was compared.", "r²SCAN puts the magnetic metals Cr, Fe and Co too low in energy beside many of their compounds, so one that has been made can seem unstable, most of all where that element is among its competing phases. In our tests, the formation energies of CoSb, Co₂P, Zr₂Co, HfCo₂, FeGe, FeSi and Cr₃Si lay about 0.1 to 0.2 eV per atom above measured ones, but those of Pt's alloys with Cr or Fe (CrPt₃, FePt, FePt₃ and Fe₃Pt) lay about as far below.", "r²SCAN can give a metal moments that are too large, or that the real one lacks, and can choose the wrong order."], "values": {"formation_energy_eV_per_atom": 0.061, "energy_above_hull_meV_per_atom": 143, "cohesive_energy_eV_per_atom": 4.81, "band_gap_eV": 0.0, "states_at_fermi_level_per_eV_per_atom": 1.05, "unenhanced_sommerfeld_coefficient_mJ_per_K2_per_mol_of_atoms": 2.48, "density_g_per_cm3": 9.51, "volume_Å3_per_atom": 11.64, "magnetic_order": "antiferromagnetic", "kind_of_order_is_decided_in_this_method": true, "net_moment_μB_per_formula_unit": 0.0, "dimensions_of_bonding": 3, "is_polar": false, "nearest_neighbours_Å": {"Ni–Ni": 2.5, "Mo–Ni": 2.51, "Mo–Fe": 2.53}, "neighbours": {"Mo": "9 Ni at 2.51 to 2.59 Å, 2 Fe at 2.53 Å and 1 Mo at 2.66 Å [cuboctahedron]", "Fe": "4 Mo at 2.53 Å and 8 Ni (2 at 2.54, 2 at 2.55 and 4 at 2.56 Å) [cuboctahedron]", "Ni1": "7 Ni at 2.52 to 2.58 Å, 1 Fe at 2.54 Å and 4 Mo (2 at 2.57 and 2 at 2.59 Å) [cuboctahedron]", "Ni2": "8 Ni at 2.50 to 2.58 Å, 3 Mo (1 at 2.51 and 2 at 2.52 Å) and 1 Fe at 2.55 Å [cuboctahedron]", "Ni3": "8 Ni at 2.50 to 2.54 Å, 2 Mo at 2.51 and 2.58 Å and 2 Fe at 2.56 Å [cuboctahedron]"}, "shortest_distances_of_other_pairs_Å": {"Fe–Fe": 3.6}, "lowest_mixture_of_other_formulas": [{"formula": "FeNi3", "space_group": "Pm-3m", "share_of_atoms": 0.444, "formation_energy_eV_per_atom": -0.13, "structure_is_from": "the Materials Project"}, {"formula": "MoNi3", "space_group": "Pmmn", "share_of_atoms": 0.444, "formation_energy_eV_per_atom": -0.054, "structure_is_from": "the Materials Project"}, {"formula": "Mo", "share_of_atoms": 0.111}], "energy_above_that_mixture_meV_per_atom": 143}, "structure": {"cell": {"a": 10.81, "b": 3.599, "c": 5.68, "beta": 108.52}, "sites": [["Mo", "4i", 0.4395, 0, 0.6702], ["Fe", "2a", 0, 0, 0], ["Ni", "4i", 0.1119, 0, 0.6695], ["Ni", "4i", 0.2236, 0, 0.3304], ["Ni", "4i", 0.3322, 0, 0.0021]], "relaxed_in": "r²SCAN", "before_relaxation": {"source": "a calculated one from the Alexandria database", "space_group": "C2/m", "cell": {"a": 11.006, "b": 3.58, "c": 5.746, "beta": 108.97}, "sites": [["Mo", "4i", 0.4408, 0, 0.6799], ["Fe", "2a", 0, 0, 0], ["Ni", "4i", 0.11, 0, 0.668], ["Ni", "4i", 0.223, 0, 0.3327], ["Ni", "4i", 0.3323, 0, 0.0009]]}}, "run_times": {"relaxation_and_ground_state": ["The learned potential PET-OMat, first guess at the structure, which DFT may not use (9 atoms): 11 s on 4 vCPUs (AMD EPYC).", "r²SCAN single point, 2 runs (9 atoms): 11 s (360 k-points, light settings) and 13 s (108 k-points, spin-polarised) on 4 vCPUs (AMD EPYC).", "r²SCAN single point, 12 runs (spin-polarised): from 9 s (9 atoms, 360 k-points, light settings) to 68 s (36 atoms, 96 k-points, light settings) on 16 vCPUs, summing to 4.9 min.", "r²SCAN relaxation, 2 runs (spin-polarised, 6 steps): 28 s (9 atoms, 432 k-points) and 33 s (18 atoms, 225 k-points) on 16 vCPUs (AMD EPYC).", "r²SCAN single point with band energies, 2 runs (18 atoms, 450 k-points, bands at 159 k-points, spin-polarised): 51 to 61 s each on 16 vCPUs (AMD EPYC).", "Together these used 2.1 vCPU-hours."]}}